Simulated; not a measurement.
{"material": "amorphous In₈₀Al₁₁Sn₉ oxide", "nominal_atomic_percent": {"Al": 4.32, "In": 31.43, "O": 60.71, "Sn": 3.54}, "how_its_cells_were_made": "The learned potential PET-MAD-S 1.6 cooled 6 melts of about 100 atoms (starting temperature 3300 to 3600 K) at 72 to 78 K/ps, with its pressure corrected to DFT's, to 45% of their starting temperature, and then to 300 K in a few ps. VASP, in r²SCAN+rVV10 without spin, then relaxed each glass's atoms and volume at 0 K. Springs kept the hot anions from pairing. So fast a quench leaves more disorder than a real glass has, and the composition may really crystallise or unmix.", "cell": "Number 1 of 6. One cell's values scatter about the glass's.", "atoms_in_the_cell": {"Al": 4, "In": 32, "O": 62, "Sn": 4}, "structure": {"method": "A learned potential's quench, last relaxed in r²SCAN+rVV10 by our DFT code.", "cubic_cell_side_angstrom": 11.035, "positions_angstrom": {"Al": [[2.24, 1.27, 10.13], [6.95, 3.98, 1.09], [6.29, 8.35, 7.99], [0.14, 1.75, 4.79]], "In": [[4.55, 5.97, 8.17], [9.35, 6.42, 4.31], [2.64, 9.57, 1.29], [6.2, 6.83, 4.8], [10.62, 0.0, 0.22], [8.62, 1.1, 2.53], [1.34, 1.96, 2.03], [3.05, 0.73, 4.51], [4.51, 10.57, 9.36], [1.08, 4.57, 4.86], [8.6, 1.83, 6.1], [7.48, 6.23, 10.24], [8.56, 9.14, 5.78], [1.19, 6.7, 7.09], [10.28, 8.14, 1.85], [10.31, 5.23, 10.02], [2.53, 7.21, 3.39], [2.02, 7.78, 9.79], [0.57, 9.49, 4.61], [4.05, 4.0, 3.51], [7.04, 3.83, 4.18], [5.03, 1.53, 1.37], [6.39, 3.06, 9.0], [0.9, 10.62, 7.6], [8.7, 5.3, 7.17], [7.71, 0.03, 8.64], [10.02, 4.11, 1.86], [7.45, 9.62, 0.71], [2.23, 4.44, 10.31], [3.71, 8.73, 6.16], [4.8, 7.18, 0.38], [10.61, 2.36, 8.45]], "O": [[5.81, 1.19, 8.23], [6.65, 0.2, 2.18], [6.46, 10.28, 10.1], [5.21, 9.73, 7.51], [8.43, 2.01, 8.31], [8.14, 3.22, 2.39], [1.18, 8.83, 2.7], [8.6, 7.9, 0.12], [5.87, 7.42, 9.44], [10.29, 1.82, 1.31], [0.14, 3.2, 3.52], [0.2, 8.57, 10.99], [3.03, 7.57, 7.83], [6.69, 1.94, 5.07], [3.56, 8.99, 10.48], [2.47, 5.01, 6.52], [3.94, 10.62, 2.51], [9.78, 8.48, 3.97], [4.4, 8.0, 4.17], [8.18, 6.97, 5.99], [4.8, 10.57, 4.96], [5.63, 3.4, 2.33], [2.25, 2.67, 0.29], [2.23, 10.3, 5.91], [3.31, 2.15, 2.94], [1.08, 6.01, 9.16], [0.41, 0.87, 9.5], [3.04, 7.44, 1.43], [4.0, 0.98, 10.72], [7.51, 5.79, 3.51], [2.39, 5.16, 3.37], [4.49, 3.89, 8.22], [9.27, 10.37, 9.83], [7.04, 4.97, 8.51], [9.22, 6.62, 8.92], [9.52, 1.15, 4.35], [1.05, 0.55, 3.79], [8.59, 4.65, 0.22], [1.69, 2.63, 5.49], [10.39, 6.11, 2.55], [2.63, 0.17, 8.67], [10.75, 1.47, 6.58], [10.44, 9.84, 6.29], [1.88, 2.88, 8.77], [7.62, 10.97, 6.49], [6.47, 2.65, 11.02], [6.96, 8.85, 4.4], [5.92, 8.52, 1.61], [1.79, 7.73, 5.28], [6.12, 5.53, 0.63], [8.6, 3.9, 5.63], [0.47, 4.62, 0.47], [9.27, 10.2, 1.65], [5.53, 7.25, 6.78], [0.46, 8.58, 8.36], [10.75, 5.8, 5.84], [7.99, 8.87, 8.04], [10.2, 4.27, 8.21], [3.57, 5.98, 10.1], [4.05, 1.83, 6.08], [1.6, 0.21, 0.67], [5.28, 4.85, 4.91]], "Sn": [[5.71, 0.69, 6.29], [9.73, 8.49, 9.42], [2.95, 3.15, 7.1], [5.53, 9.62, 3.27]]}}, "density": {"method": "The volume that VASP's r²SCAN+rVV10 gave after the learned potential's quench.", "known_error": "It was 4% from the measured density (root mean square) in 45 oxide glasses and dense films.", "g_per_cm3": 6.49}, "thermal_conductivity": {"method": "Calculated by the harmonic theory of Allen and Feldman, in r²SCAN+rVV10 without spin, by our plane-wave PAW DFT code. That relaxed the cell's atoms again at its volume, to 0.003 eV/Å, and found its force constants by perturbation theory, at 500 eV and Γ. They were interpolated to 4×4×4 wavevectors, with the long-ranged forces of the Born charges. A mode's diffusivity sums its couplings to the others by the heat flux, and we gave that sum's delta function a Gaussian's standard deviation of 1 meV, which is four spacings of the lower half of the modes. The modes have Bose–Einstein statistics, and the structure is frozen at every temperature. Anharmonicity, the long free paths of sound waves, any electrons' heat and a film's interfaces are left out.", "known_error": "It usually reads low, and it failed its check on films. For about 55 bulk oxide glasses at room temperature, it gave a median 0.8 of the measured value, and 0.65 to 1.1 for eight in ten. About a quarter of those were measured as diffusivities, which we multiplied by our own heat capacities. For 19 oxide and nitride films the median was 0.8 too, but that range was 0.5 to 1.6, and it predicted the changes between one laboratory's films no better than assuming none. In–Zn and In–Ga–Zn oxides read 0.45 to 0.75, and no oxide of Hf or Zr could be checked. Other temperatures are nearly unchecked, and the cold values can be much lower still, as Si₃N₄'s was at 100 K.", "at_300_k_w_per_m_k": 0.792, "along_x_y_and_z_at_300_k_w_per_m_k": [0.83, 0.784, 0.762], "by_temperature_w_per_m_k": {"100 K": 0.436, "150 K": 0.576, "200 K": 0.675, "250 K": 0.744, "300 K": 0.792, "400 K": 0.851, "500 K": 0.883, "600 K": 0.901}}, "dielectric_response": {"method": "Perturbation theory in r²SCAN+rVV10 by our DFT code, on a shifted 2×2×2 mesh, with the ions' part from the harmonic modes at Γ. One soft mode can dominate that part in a cell.", "known_error": "These weren't themselves checked against measurements. In 356 oxide cells both constants were a median 2% above those of a method in VASP, whose static constant erred by about 25% against measured oxides. That one was 1.6 to 1.8 times too high for five of nine films with much La or Zr, and only 0.4 to 0.6 of the four highest measured constants, those of Nb₂O₅, SrTa₂O₆, LaLuO₃ and a bismuth borate.", "electronic_dielectric_constant": 4.26, "static_dielectric_constant": 14.7, "mean_born_charges_e": {"Al": 2.95, "In": 3.24, "O": -2.12, "Sn": 3.98}}, "run_times": ["r²SCAN+rVV10 relaxation, perturbation theory with a field and Allen–Feldman sums in our DFT code (102 atoms): 751 s on 16 vCPUs (AMD EPYC)."]}